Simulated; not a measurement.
{"formula": "Pt3Zn", "space_group": "C2/m", "property": "relaxed structure and formation energy", "method": {"name": "r²SCAN", "program": "our DFT code", "known_error": "On alloys and other crystals with few anions or none in our tests, it missed measured formation enthalpies by 0.05 eV per atom and volumes by 1.5% on average. Its competing phases and elements may have used any of our builds. Put on one zero, their energies agreed within 0.13 meV per atom in nine of ten, but about one magnetic run in fifty ended in another state."}, "notes": ["A learned potential took the relaxation's first steps, and DFT finished it. No distortion of lower symmetry was looked for, except any that an order of spins or orbitals brings, so the crystal may be unstable against one.", "The values with spin–orbit coupling rest on a further run, with no atom moved. All the others leave it out. In our tests on six compounds, our DFT code and VASP differed by 0.01 eV per atom on average in the coupling's effect on the formation energy.", "The hull is built from a list of measured and predicted phases of these elements, in the same method. Most of those were relaxed by a learned potential and then loosely by DFT, which in a few left the potential's cell as it was.", "In our tests the cohesive energies of 22 transition metals missed by 0.4 eV per atom on average, and a compound carries its elements' errors in proportion.", "The states at the Fermi level are averaged over about 0.1 eV.", "A label such as Pt1 counts that element's sites, in the structure's order.", "The formation energy is relative to fcc Pt and hcp Zn."], "values": {"formation_energy_eV_per_atom": -0.322, "energy_above_hull_meV_per_atom": 43, "cohesive_energy_eV_per_atom": 4.95, "band_gap_eV": 0.0, "states_at_fermi_level_per_eV_per_atom": 0.81, "unenhanced_sommerfeld_coefficient_mJ_per_K2_per_mol_of_atoms": 1.91, "density_g_per_cm3": 18.21, "volume_Å3_per_atom": 14.83, "magnetic_order": "none", "formation_energy_with_spin_orbit_eV_per_atom": -0.304, "band_gap_with_spin_orbit_eV": 0.0, "states_at_fermi_level_with_spin_orbit_per_eV_per_atom": 0.78, "dimensions_of_bonding": 3, "is_polar": false, "nearest_neighbours_Å": {"Pt–Zn": 2.68, "Pt–Pt": 2.74}, "neighbours": {"Pt1": "8 Pt (2 at 2.75, 2 at 2.78 and 4 at 2.79 Å) and 4 Zn at 2.75 Å [cuboctahedron]", "Pt2": "3 Zn (2 at 2.68 and 1 at 2.85 Å) and 9 Pt at 2.74 to 2.79 Å [cuboctahedron]", "Zn": "10 Pt (4 at 2.68, 4 at 2.75 and 2 at 2.85 Å) and 2 Zn at 2.78 Å [cuboctahedron]"}, "lowest_mixture_of_other_formulas": [{"formula": "Pt5Zn", "space_group": "Cmmm", "share_of_atoms": 0.6, "formation_energy_eV_per_atom": -0.267, "structure_is_from": "Alexandria"}, {"formula": "Pt5Zn3", "space_group": "Cmmm", "share_of_atoms": 0.4, "formation_energy_eV_per_atom": -0.498, "structure_is_from": "Alexandria"}], "energy_above_that_mixture_meV_per_atom": 37}, "measured": ["Measured on ZnPt3 (Pm-3m): volume 14.75 Å³/atom (diffraction)."], "structure": {"cell": {"a": 9.184, "b": 2.782, "c": 4.75, "beta": 102.08}, "sites": [["Pt", "2a", 0, 0, 0], ["Pt", "4i", 0.2425, 0, 0.7456], ["Zn", "2d", 0, 0.5, 0.5]], "relaxed_in": "r²SCAN", "before_relaxation": {"source": "a calculated one from the Alexandria database", "space_group": "C2/m", "cell": {"a": 9.252, "b": 2.802, "c": 4.802, "beta": 101.59}, "sites": [["Pt", "2a", 0, 0, 0], ["Pt", "4i", 0.2439, 0, 0.7463], ["Zn", "2d", 0, 0.5, 0.5]]}}, "notes_on_the_results": {"notes": ["The crystal lies 43 meV per atom above another structure of this formula, a measured one (COD 1522607) in space group Pm-3m. That structure has a formation energy of −0.364 eV per atom and 14.8 Å³ per atom, and is listed with 4 atoms in its primitive cell. On its own mesh of k-points, that structure's gap is zero in r²SCAN.", "No lower state came from starting with parallel or opposed spins."]}, "run_times": {"relaxation_and_ground_state": ["The learned potential PET-MAD, first guess at the structure, which DFT may not use (4 atoms): 22 s on 4 vCPUs (Intel Xeon).", "Our DFT code, r²SCAN single point, 10 runs: from 11 s (4 atoms, 588 k-points, light settings) to 36 s (4 atoms, 648 k-points, spin-polarised, light settings) on 4 vCPUs (Intel Xeon), summing to 3.3 min.", "Our DFT code, r²SCAN single point, 2 runs (8 atoms, spin-polarised, light settings): 10 s (324 k-points) and 12 s (320 k-points) on 16 vCPUs (Intel Xeon).", "Our DFT code, r²SCAN relaxation (4 atoms, 640 k-points, 6 steps): 27 s on 4 vCPUs (Intel Xeon).", "Our DFT code, r²SCAN relaxation (4 atoms, 3,456 k-points, 5 steps): 21 s on 16 vCPUs (Intel Xeon).", "Our DFT code, r²SCAN single point with band energies (4 atoms, 784 k-points, bands at 914 k-points): 12 s on 16 vCPUs (Intel Xeon).", "Our DFT code, r²SCAN single point with density of states (4 atoms, 2,940 k-points): 18 s on 16 vCPUs (Intel Xeon).", "Our DFT code, r²SCAN+SOC single point with density of states (4 atoms, 2,940 k-points): 65 s on 16 vCPUs (Intel Xeon).", "Together these used 53 vCPU-minutes."]}}